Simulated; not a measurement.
{"formula": "K3Mn4F12", "space_group": "Im-3m", "property": "optical response and colour of a metal", "method": {"name": "r²SCAN+U (U = 1.7 eV on Mn)", "program": "dft", "known_error": "In our tests on 21 metals, its reflectance near 633 nm missed the measured one by 4 percentage points in the median, but by 19 to 28 in copper, TiN and AuAl₂, and in an earlier test by 38 in VN."}, "notes": ["The spectrum is that of independent particles, without local fields or spin–orbit coupling. The free electrons' damping isn't calculated, but taken as 0.1 eV. The transitions between bands are smeared by 0.1 eV, and their lifetimes, which would smooth peaks and dips, are left out.", "A reflectance is a flat surface's at normal incidence, and the colour is that of its mirror reflection in daylight. They and ε are means over polarisations. The film is free-standing and has that mean ε, and the sunlight is AM1.5G. The sphere is far smaller than the wavelength, and a value for a range is a mean over photon energy.", "These are the figures of the magnetic order that is given, and can change much with that order. The plasma energy and colour can be far off if the moments are false.", "The lowest plasmon is taken as the first energy at which ε₁ rises through zero with an ε₂ under 2, or under 5 if that zero is sharp. The strongest peak of energy loss can lie far higher.", "The remaining notes are on the crystal's structure and ground state.", "r²SCAN+U can choose the wrong magnetic order, or give one to a crystal that really has none."], "caution": "The crystal's structure or ground state is in some doubt; see the notes after the results.", "values": {"unscreened_plasma_energy_of_free_electrons_eV": 1.82, "lowest_plasmon_eV": 1.38, "interband_onset_eV": null, "width_of_clear_window_above_plasmon_eV": 6.87, "reflectance_percent": {"450 nm": 2, "550 nm": 1, "633 nm": 0, "650 nm": 0}, "permittivity_at_633_nm": {"ε1": 1.0, "ε2": 0.08}, "interband_ε2": {"0.5 eV": 2.9, "0.75 eV": 0.69, "1 eV": 0.26, "1.25 eV": 0.13, "1.5 eV": 0.09, "2 eV": 0.02, "3 eV": 0.0, "5 eV": 0.0}, "colour_CIELAB": {"L*": 5, "a*": -2, "b*": -13, "C*": 13}, "sunlight_absorbed_by_an_opaque_piece_percent": 76, "daylight_through_a_10_nm_film_percent": 100, "absorption_of_a_small_sphere_in_water_um2_per_um3": {"400 to 700 nm": 0.43, "700 to 1350 nm": 8.0}, "mean_interband_ε2_from_800_to_2500_nm": 0.56}, "structure": {"cell": {"a": 8.222}, "sites": [["K", "6b", 0, 0.5, 0.5], ["Mn", "8c", 0.25, 0.25, 0.25], ["F", "24h", 0, 0.2574, 0.2574]], "relaxed_in": "r²SCAN+U (U = 1.7 eV on Mn)", "starting_structure": "a calculated one from the Alexandria database"}, "ground_state": {"method": "r²SCAN+U", "program": "dft", "energy_above_hull_meV_per_atom": 0, "magnetic_order": "ferromagnetic"}, "notes_on_the_results": {"notes": ["With the transitions between bands, the lowest plasmon lies at 1.38 eV, where the mean ε₁ rises through zero and ε₂, with the free electrons' part, is 0.23.", "Up to 8 eV, the mean ε₂ of the transitions between bands has a local peak of 0.30 at 7.0 eV. It is already over 1 at 0.3 eV, the lowest energy that is looked at, so no onset is given. But it falls under 1 higher up. Counting only energies below 5 eV, it stays there longest from 0.69 eV, and that stretch ends at 8.25 eV. It stays under 1 from the plasmon up to 8.25 eV, which is a clear window of 6.87 eV.", "Between 0.5 and 5 eV, a small sphere of it in water absorbs with its most prominent peak at 0.86 eV, where its cross-section for each volume is 96 μm² per μm³ and ε is −3.4 + 0.95i. The sphere's plasmon needs ε₁ near −3.5 and a small ε₂.", "The remaining notes are on the crystal's structure and ground state.", "The crystal comes out as a metal with its U, which suits insulators: a U favours moments, and an order of charges or orbitals that would open a gap can be missed."]}, "run_times": {"this_property": ["r²SCAN+U single point with independent-particle optics (19 atoms, 8×8×8 k-mesh, 201 bands, k·p interpolation between the k-points, spin-polarised): 78 s on 16 vCPUs (Intel Xeon)."]}}